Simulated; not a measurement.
{"formula": "Y2RhCuGa4", "space_group": "Amm2", "property": "plasma frequency and Fermi velocity", "method": {"name": "r²SCAN", "program": "The DFT code and BoltzTraP2 26.3.1", "known_error": "In our tests on 28 metals, its plasma frequencies missed the measured ones by 13% in the median and were mostly too high, most of all in the magnets Fe and FeSn, at 1.7 and 2.6 times the measured."}, "notes": ["BoltzTraP2 interpolated the bands from 630 irreducible k-points. The sums over the Fermi surface are at 300 K, without spin–orbit coupling. The plasma frequency is Drude's, unscreened. All electrons are taken to have one mean free path λ, which isn't calculated. Correlations that make electrons heavier are left out."], "structure": {"cell": {"a": 6.649, "b": 4.241, "c": 10.113}, "sites": [["Y", "2a", 0, 0, 0], ["Y", "2b", 0.5, 0, 0.1599], ["Rh", "2a", 0, 0, 0.2853], ["Cu", "2b", 0.5, 0, 0.872], ["Ga", "4c", 0.1974, 0, 0.7149], ["Ga", "4c", 0.3081, 0, 0.4445]], "relaxed_in": "r²SCAN", "starting_structure": "a calculated one from the Open Quantum Materials Database"}, "values": {"plasma_frequency_eV": 3.78, "rms_fermi_velocity_1e5_m_per_s": 5.06, "resistivity_times_mean_free_path_1e-16_ohm_m2": 18.5, "lowest_plasma_frequency_eV": 2.97, "highest_plasma_frequency_eV": 4.72, "resistivity_times_mean_free_path_along_best_axis_1e-16_ohm_m2": 12.2, "resistivity_times_mean_free_path_along_worst_axis_1e-16_ohm_m2": 27.8}, "ground_state": {"method": "r²SCAN", "program": "dft", "energy_above_hull_meV_per_atom": 9, "magnetic_order": "none"}, "notes_on_the_results": {"notes": ["The plasma frequency is 4.72 eV along b, 3.44 along c and 2.97 along a, with a root mean square of 3.78. On their own k-mesh, these sums have 0.38 states per eV and atom at the Fermi level.", "The resistivity times λ is 12.2 × 10⁻¹⁶ Ω m² along b, 22.6 along c and 27.8 along a, with a harmonic mean of 18.5."]}, "run_times": {"this_property": ["r²SCAN single point with band energies (8 atoms, 288 k-points, bands at 102 k-points): 31 s on 4 vCPUs (AMD EPYC).", "r²SCAN single point with band energies, 4 runs (8 atoms, 288 k-points): from 13 s (bands at 261 k-points) to 22 s (bands at 320 k-points) on 16 vCPUs (AMD EPYC), summing to 73 s.", "BoltzTraP2, band interpolation and Boltzmann transport, 3 runs (8 atoms, 6 bands): from 5 s (102 irreducible k-points) to 7 s (630 irreducible k-points) on 4 vCPUs (AMD EPYC), summing to 17 s.", "Together these used 23 vCPU-minutes."]}}